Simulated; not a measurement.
{"formula": "K3Tb3HfS8", "space_group": "R-3m", "property": "refractive index and optical absorption", "method": {"name": "r²SCAN+rVV10 by independent particles, moved to HSE06's gap, without excitons, local fields, phonons or spin–orbit coupling", "program": "our DFT code", "known_error": "We have no test with 4f electrons held in the core, and in our tests on 54 other crystals with direct gaps over 1.2 eV, it missed the refractive index measured below the gap by 3% on average."}, "notes": ["The 4f electrons of Tb are held in the core, so every transition from or to them is missing, and the real crystal can absorb light below these onsets.", "The onsets share the error of HSE06's gap. In our tests on six semiconductors with 4f electrons in the core, HSE06's gap was narrower than the measured one, mostly an edge of absorption, by 0.35 eV on average and by up to 0.6.", "The remaining notes are on the crystal's structure and ground state.", "Tb is calculated as trivalent, with its 4f electrons held in the core, so their moment and levels are left out. Its PAW file is pslibrary's, regenerated with an added f projector that was set by agreement with VASP.", "The gap in r²SCAN+rVV10 is usually too narrow, but the 4f levels that are left out, above all Pr's and Tb's, can really lie inside a wide gap, and make the real one narrower still.", "The ground state's values with spin–orbit coupling are our DFT code's without it, plus the changes that VASP finds in r²SCAN, since our DFT code can't add it with our PAW files that hold 4f electrons in the core."], "caution": "Some of these results are doubtful; see the notes after them.", "structure": {"cell": {"a": 7.89, "c": 22.151}, "sites": [["K", "9d", 0.5, 0, 0.5], ["Tb", "9e", 0.5, 0, 0], ["Hf", "3a", 0, 0, 0], ["S", "6c", 0, 0, 0.2651], ["S", "18h", 0.1568, 0.8432, 0.065]], "relaxed_in": "r²SCAN+rVV10", "starting_structure": "a calculated one from the Alexandria database"}, "values": {"refractive_index_at_long_wavelengths": 2.21, "electronic_permittivity": 4.87, "refractive_index_at_589_nm": 2.33, "refractive_index_at_589_nm_by_polarisation": {"across c": 2.39, "along c": 2.19}, "birefringence_at_long_wavelengths": 0.155, "birefringence_at_589_nm": 0.201, "abbe_number": 13, "onset_of_direct_absorption_at_1_per_μm_eV": 3.41, "onset_above_band_gap_eV": 0.58, "onset_of_direct_absorption_at_10_per_μm_eV": 3.77, "direct_absorption_at_589_nm_per_μm": 0, "efficiency_of_an_ideal_solar_cell_0.5_μm_thick_by_direct_absorption_percent": 2.1}, "ground_state": {"method": "r²SCAN+rVV10", "program": "our DFT code", "energy_above_hull_meV_per_atom": 5, "magnetic_order_without_4f_moments": "none"}, "notes_on_the_results": {"notes": ["Every transition is moved up by 0.58 eV, which makes the least direct gap 2.83 eV, as in HSE06. That is also its band gap.", "The transition across r²SCAN+rVV10's least direct gap, at Γ, is weak: its Kane energy 2|p|²/m is 0.03 eV, as a mean over polarisations (0.04 across c and 0.00 along c). That is summed over the 2 transitions within about 0.03 eV of the lowest. The first transition at that point whose mean Kane energy is 1 eV or more lies 0.75 eV higher.", "Direct absorption that is under 1 per μm, but can still matter in a thick piece, begins at the least direct gap of 2.83 eV.", "Some polarisation reaches 1 per μm at 3.34 eV, and at 3.71 eV all of them do, a spread of 0.36 eV. By axis, it is first reached at 3.34 eV across c and 3.71 eV along c.", "Up to 10 eV, the mean ε₂, smoothed by 0.1 eV, has peaks of 7.9 at 4.2 eV and 7.3 at 7.2 eV.", "Sunlight (AM1.5G) offers 2.9 mA/cm² above the band gap of 2.83 eV, of which a film 500 nm thick on a mirror, with no reflection at its front, absorbs 0.9. With only the radiative loss of a perfect absorber with that gap, a film's efficiency would be 2.1%.", "Spin–orbit coupling, which is left out, narrows the least direct gap by an estimated 0.07 eV, and may move the onsets by as much."]}, "run_times": {"this_property": ["Our DFT code, HSE06 single point with band energies (15 atoms, 25 k-points, bands at 3 k-points): 98 s on 16 vCPUs (Intel Xeon).", "Our DFT code, r²SCAN+rVV10 single point with independent-particle optics (15 atoms, 50 k-points, 159 bands, k·p interpolation between the k-points): 1.8 min on 4 vCPUs (Intel Xeon).", "Our DFT code, r²SCAN+rVV10 single point with independent-particle optics (15 atoms, 50 k-points, 1 k-point for the optics, 47 empty bands): 49 s on 4 vCPUs (Intel Xeon).", "Together these used 36 vCPU-minutes."]}}